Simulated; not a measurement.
{"film": "amorphous Ga–Zn oxide (Ga:Zn = 1:5)", "defect": "one H in an oxygen vacancy", "method": "Plane-wave PAW DFT in VASP 6.6.1, with the potentials In_d, Ga_d_GW, Zn, O and H, at 450 eV, in a periodic amorphous cell of about 72 metal atoms, made self-consistent at the one k-point (¼, ¼, ¼). Each run begins with a rough one in PBEsol, which in a charged cell gives a BRMIX warning, as it starts from neutral atoms. Every run is a single point at a structure that r²SCAN relaxed in our DFT code, in a cell that a learned potential had quenched. A defect's structure is a minimum from a search about one site. It needn't be the lowest there, nor its charge the stable one. The cell has one defect for about 100 O, and a uniform background cancels any charge. Its O are matched to the perfect film's by the least movement, which also names any vacant site, and a distance from the defect is from the nearest of that site and its H. r²SCAN and LAK are meta-GGAs, and HSE06 is a screened hybrid. A quadrupole coupling, as NMR sees it, is C_Q = eQV_zz/h, where V_zz is the largest principal value in size of the electric field gradient at the nucleus, with the atoms at rest and no spin. η is that tensor's asymmetry, from 0 to 1, and near 1 the sign of C_Q means little. Q is 2.85783 for ²H, −25.58 for ¹⁷O, 772 for ¹¹⁵In, 107 for ⁷¹Ga and 122 for ⁶⁷Zn, in mb (Pyykkö, Mol. Phys. 116, 1328, 2018), the last good to 8%. The cores are frozen, so their polarisation is left out. The atoms described are any H, any hydroxyl's O, the nearest metal to any H on metal and, where electrons are trapped, the nearby metal or pair of metals whose spheres gain most s electrons in r²SCAN. Beside an H, those must also match the metals that hold the electrons in our DFT code. If that leaves no O or no metal, the most changed one is added, which is that within 4 Å whose 1s level the defect moves most, up or down. In, Ga and Zn count as bonded to O within 2.65, 2.35 and 2.5 Å, and to H within 2.45, 2.2 and 2.25, and H to O within 1.3.", "film's_making": "The film is modelled by 7 cubic, periodic and stoichiometric cells of 150 atoms, with no surface and no hydrogen of their own. A learned potential cooled each from a melt, at 30 K/ps from 1,900 to 700 K, at no pressure. Most compositions were cooled more slowly, but those like this one then tend to crystallise. 1 more of this film's cells was dropped for beginning to crystallise. r²SCAN relaxed the cells to zero pressure, though a cube keeps a shear stress of about 1 GPa, and aged them: it put a vacancy (neutral, and +2) or a proton at each O, or a hydride beside each metal atom, relaxed, undid that and relaxed again, and kept any form that was over 0.04 eV lower with no O–O or metal–metal bond. A wider search can still find lower ones. A sputtered or ALD film isn't made so, and its structure may differ.", "known_errors": "Against PySCF's r²SCAN with all electrons in 11 small molecules, the gradients at In, Ga and Zn were on average 10 to 12% too small with the usual potentials, and 2 to 4% with semicore ones, which free the next s and p shells. With either they were about 4% too small at O, and 3% too large at H. In four cells of amorphous InGaZnO₄, semicore potentials raised In's by 10%, Ga's by 9% and Zn's by 4%. No value here is corrected for that. In five defects' cells with the usual potentials, a cutoff of 600 eV or four k-points moved an element's in r²SCAN by under 1% on average. No larger cell was tried, and no second code has repeated a film.", "lab_check": "Against seven measured couplings of Zn, Ga and O in crystalline oxides and hydroxides, r²SCAN's median miss was 20%, which misses our bar of 15%, LAK's 20% and HSE06's 18%. r²SCAN's were 20 to 26% too small at three Ga, 43% at the one Zn, and up to 17% too large at three O. With semicore potentials, which we tried afterwards, its median miss was 18%. We found none at In or H, or in a film.", "series": "Quadrupole couplings: single H atoms in oxygen vacancies in amorphous Ga–Zn oxide (Ga:Zn = 1:5)", "cell": {"name": "cell 2, site 108", "atoms_with_no_defect": "Ga12 Zn60 O78", "side_Å": 12.43, "film's_density_g/cm³": 5.27}, "charge": "−1", "hydrogen_is": "H on metal", "metals_about_the_vacant_site_in_the_perfect_film": "Zn4", "atoms_within_4_Å_of_the_defect_or_described_below,_by_their_numbers_in_this_cell,_xyz_in_Å": "the vacant site: -0.23 0.00 0.45; H 149: 0.00 0.00 0.00; Zn 43: -1.02 1.53 0.08; Zn 16: -0.99 -1.51 -0.04; Zn 69: 1.75 0.06 -0.58; O 100: -1.93 1.35 1.71; O 108: -1.88 -1.60 1.73; Zn 20: -0.35 -1.02 2.93; O 117: 1.41 -0.27 2.67; O 132: 1.38 0.93 -2.29; O 77: -2.13 -1.31 -1.54; O 90: 2.35 -1.77 -1.10; O 148: -0.70 2.82 -1.23; O 93: 2.83 1.26 0.70; O 81: -0.05 -3.21 -0.04; Zn 63: -3.38 -0.24 1.39; Zn 27: 2.04 1.48 2.76; Zn 17: -1.19 1.39 3.67; Zn 13: 0.86 2.87 -2.39; Zn 14: 1.10 -3.48 1.51; Zn 56: 1.20 -3.34 -1.58; O 123: 0.43 2.46 3.39; Zn 48: -3.80 -0.29 -1.11; O 146: 0.49 -2.75 3.18; Ga 5: -1.52 -2.01 -3.07; Zn 28: -5.12 1.37 0.58", "about_this_form": ["A wider search in r²SCAN has since found a lower form at this site and charge.", "The perfect film here is a lower form of the cell, to which the search for this defect led.", "Its H is bonded as at charge +1, and metals nearby trap the two further electrons. Except in Ga-rich films with no In, such forms nearly always lie over their site's form at +1 in HSE06, even with the Fermi level at the conduction edge."], "nuclei": [{"nucleus": "²H of atom 149", "is": "an H on metal", "neighbours_(and_how_many_O_each_metal_has)": "Zn at 1.81 Å (3 O), Zn at 1.83 Å (2 O), Zn at 1.84 Å (3 O); nearest O at 2.83 and 2.91 Å", "C_Q_MHz": {"r²SCAN": -0.038, "LAK": -0.039, "HSE06": -0.041}, "η": {"r²SCAN": 0.14, "LAK": 0.15, "HSE06": 0.13}}, {"nucleus": "¹⁷O of atom 117", "is": "the most changed O within 4 Å", "neighbours_(and_how_many_O_each_metal_has)": "Zn at 1.86 Å (4 O), Zn at 1.90 Å (4 O), Zn at 1.93 Å (4 O)", "from_the_defect_Å": 2.78, "in_the_perfect_film": "Zn at 1.84 Å (4 O), Zn at 1.86 Å (4 O), Zn at 1.92 Å (5 O)", "moved_from_there_Å": 0.25, "in_the_perfect_film_in_r²SCAN": {"C_Q_MHz": 4.55, "η": 0.12}, "C_Q_MHz": {"r²SCAN": 4.04, "LAK": 3.65, "HSE06": 4.22}, "η": {"r²SCAN": 0.46, "LAK": 0.52, "HSE06": 0.43}}, {"nucleus": "⁶⁷Zn of atom 16", "is": "the nearest metal to an H on metal", "neighbours": "O at 1.89, 1.93 and 1.99 Å; H at 1.81 Å; nearest metal Zn at 3.01 Å", "from_the_defect_Å": 1.76, "in_the_perfect_film": "O at 1.91, 1.93, 1.97 and 2.05 Å; nearest metal Zn at 2.83 Å", "moved_from_there_Å": 0.22, "in_the_perfect_film_in_r²SCAN": {"C_Q_MHz": 20.5, "η": 0.14}, "C_Q_MHz": {"r²SCAN": -18.7, "LAK": -18.7, "HSE06": -19.2}, "η": {"r²SCAN": 0.94, "LAK": 0.95, "HSE06": 0.93}}, {"nucleus": "⁶⁷Zn of atom 63", "is": "a metal with a share of the trapped electrons", "neighbours": "O at 2.02, 2.06 and 2.17 Å; nearest metal Zn at 2.51 Å", "from_the_defect_Å": 3.29, "in_the_perfect_film": "O at 1.94, 1.96, 1.98 and 2.03 Å; nearest metal Zn at 2.85 Å", "moved_from_there_Å": 0.98, "s_electrons_gained_in_r²SCAN": 0.09, "in_the_perfect_film_in_r²SCAN": {"C_Q_MHz": -14.1, "η": 0.71}, "C_Q_MHz": {"r²SCAN": 19.0, "LAK": 19.6, "HSE06": 20.2}, "η": {"r²SCAN": 0.83, "LAK": 0.88, "HSE06": 0.91}}, {"nucleus": "⁶⁷Zn of atom 28", "is": "a metal with a share of the trapped electrons", "neighbours": "O at 1.97, 1.97 and 2.01 Å; nearest metal Zn at 2.51 Å", "from_the_defect_Å": 5.08, "in_the_perfect_film": "O at 1.94, 1.94, 1.98 and 2.03 Å; nearest metal Zn at 2.93 Å", "moved_from_there_Å": 0.2, "s_electrons_gained_in_r²SCAN": 0.05, "in_the_perfect_film_in_r²SCAN": {"C_Q_MHz": 19.5, "η": 0.56}, "C_Q_MHz": {"r²SCAN": 9.7, "LAK": 9.8, "HSE06": 10.1}, "η": {"r²SCAN": 0.98, "LAK": 0.91, "HSE06": 0.9}}], "other_atoms_within_4_Å": {"columns": "the atom (and its neighbours), its distance from the defect in Å, C_Q in MHz in the perfect film in r²SCAN, the same here in r²SCAN, LAK and HSE06, and η here in r²SCAN", "rows": ["Zn 43 (2 O and 1 H, was 3 O) 1.75 43.4 -43.8 -44.1 -46.1 0.94", "Zn 69 (3 O and 1 H, was 4 O) 1.84 -12.9 16.4 16.6 16.6 0.26", "O 100 (GaZn3, was Zn4) 2.51 -3.55 -2.44 -2.37 -2.48 0.45", "O 108 (Zn4) 2.63 -0.85 -2.05 -2.03 -2.08 0.26", "Zn 20 (4 O, was 5 O) 2.69 -22.5 17.2 17.5 17.7 0.69", "O 132 (Zn4) 2.83 -1.90 -2.19 -2.04 -2.27 0.91", "O 77 (GaZn2) 2.94 4.54 4.98 4.52 5.21 0.75", "O 90 (Zn4) 3.14 -3.09 -3.38 -3.26 -3.44 0.39", "O 148 (GaZn2) 3.16 5.56 5.03 4.67 5.20 0.41", "O 93 (GaZn3) 3.18 3.04 3.36 3.21 3.45 0.34", "O 81 (Zn4) 3.21 -1.56 -1.99 -1.89 -2.02 0.46", "Zn 27 (4 O) 3.56 -34.7 35.2 36.0 36.2 0.84", "Zn 17 (4 O, was 3 O) 3.63 49.9 21.8 22.2 22.1 0.14", "Zn 13 (5 O, was 4 O) 3.83 20.6 21.1 21.7 21.8 0.55", "Zn 14 (4 O) 3.88 -13.6 -14.0 -14.2 -14.6 0.62", "Zn 56 (4 O) 3.88 -9.1 10.5 10.7 10.7 0.75", "O 123 (Zn4) 3.89 -3.86 -2.87 -2.82 -2.93 0.72", "Zn 48 (3 O, was 4 O) 3.90 -14.9 7.1 7.6 7.9 0.17", "O 146 (Zn4, was Zn5) 3.94 -1.96 -1.96 -1.92 -1.99 0.91", "Ga 5 (4 O) 3.97 -16.3 -16.8 -16.9 -17.9 0.12"]}, "run_times": ["r²SCAN ground state, with core levels and field gradients, in VASP, 2 runs (150 atoms): 549 to 596 s each on 16 vCPUs (AMD EPYC).", "LAK ground state, with core levels and field gradients, in VASP (150 atoms): 609 s on 16 vCPUs (AMD EPYC).", "HSE06 ground state, with core levels and field gradients, in VASP (150 atoms): 2,644 s on 16 vCPUs (AMD EPYC)."]}